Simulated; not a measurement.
{"material": "amorphous Si₈₁Mg₁₉ oxynitride with 69% N", "nominal_atomic_percent": {"Mg": 8.1, "N": 39.58, "O": 17.78, "Si": 34.53}, "how_its_cells_were_made": "The learned potential PET-MAD-S 1.6 cooled 6 melts of about 100 atoms (starting temperature 3500 to 4100 K) at 77 to 91 K/ps, with its pressure corrected to DFT's, to 45% of their starting temperature, and then to 300 K in a few ps. VASP, in r²SCAN+rVV10 without spin, then relaxed each glass's atoms and volume at 0 K. Springs kept the hot anions from pairing. So fast a quench leaves more disorder than a real glass has, and the composition may really crystallise or unmix.", "cell": "Number 6 of 6. One cell's values scatter about the glass's.", "atoms_in_the_cell": {"Mg": 8, "N": 40, "O": 18, "Si": 35}, "structure": {"method": "A learned potential's quench, last relaxed in r²SCAN+rVV10 by our DFT code.", "cubic_cell_side_angstrom": 10.474, "positions_angstrom": {"Mg": [[3.72, 8.05, 3.92], [8.78, 7.25, 6.95], [2.52, 3.68, 5.82], [2.12, 0.22, 0.93], [6.45, 7.39, 4.24], [10.4, 0.55, 3.45], [0.64, 4.85, 0.62], [5.14, 3.52, 8.08]], "N": [[6.33, 4.4, 10.11], [10.1, 6.66, 2.35], [2.01, 6.27, 10.33], [2.14, 2.43, 7.67], [4.46, 1.32, 3.83], [0.17, 8.87, 3.94], [1.58, 8.57, 9.08], [2.3, 6.75, 3.15], [0.56, 0.12, 6.29], [8.96, 4.54, 4.29], [10.45, 6.39, 8.42], [9.03, 7.94, 10.46], [7.86, 3.22, 1.94], [1.53, 8.74, 1.33], [8.14, 0.9, 7.75], [8.43, 2.35, 10.24], [4.13, 8.1, 0.25], [9.42, 8.92, 7.93], [7.73, 6.14, 8.23], [1.2, 4.13, 9.12], [5.29, 9.16, 4.99], [5.05, 6.14, 5.5], [8.98, 5.13, 0.1], [5.18, 2.6, 1.35], [9.19, 3.77, 8.08], [6.38, 9.35, 9.09], [3.95, 3.22, 9.75], [4.07, 8.06, 7.33], [4.09, 0.28, 0.11], [8.61, 7.19, 4.95], [6.74, 0.83, 3.23], [3.1, 10.25, 7.16], [2.62, 9.74, 4.37], [1.8, 1.35, 2.72], [6.53, 7.0, 0.15], [9.13, 0.51, 1.86], [4.4, 5.44, 1.48], [7.72, 5.94, 2.57], [6.68, 9.56, 1.01], [6.11, 3.73, 3.87]], "O": [[2.72, 5.76, 7.43], [2.18, 4.15, 1.8], [5.09, 5.69, 8.32], [9.64, 1.94, 4.55], [5.89, 1.67, 9.06], [1.55, 8.11, 6.33], [0.48, 3.77, 6.22], [1.01, 3.71, 3.89], [3.56, 4.47, 3.99], [5.68, 0.23, 6.92], [2.4, 1.76, 5.32], [10.39, 1.7, 8.33], [1.74, 1.8, 10.42], [8.65, 9.84, 5.57], [4.54, 3.63, 6.22], [10.44, 2.99, 1.58], [5.23, 7.6, 2.71], [7.94, 8.96, 3.22]], "Si": [[3.05, 5.34, 2.64], [1.0, 7.77, 2.6], [7.66, 10.25, 2.21], [4.96, 4.53, 4.93], [8.86, 2.17, 8.63], [9.05, 2.07, 1.34], [5.7, 2.25, 2.95], [7.61, 4.29, 3.21], [4.28, 6.4, 7.03], [5.57, 0.11, 4.2], [10.13, 3.41, 4.8], [4.78, 1.75, 10.36], [9.42, 10.3, 6.99], [1.25, 9.31, 5.25], [6.61, 0.35, 8.25], [9.0, 8.74, 4.44], [8.76, 6.55, 1.15], [0.42, 3.22, 7.81], [7.8, 3.85, 0.33], [5.16, 9.5, 0.03], [2.36, 7.91, 0.1], [1.32, 2.93, 2.49], [2.01, 1.01, 6.76], [4.85, 4.09, 0.55], [2.82, 0.88, 3.98], [6.45, 5.94, 9.25], [5.09, 7.03, 1.21], [10.28, 8.08, 9.07], [7.41, 8.53, 10.26], [2.31, 2.8, 9.36], [1.62, 5.76, 8.77], [9.1, 5.32, 8.78], [4.59, 9.53, 6.57], [9.07, 6.14, 3.69], [2.45, 8.71, 7.61]]}}, "density": {"method": "The volume that VASP's r²SCAN+rVV10 gave after the learned potential's quench.", "known_error": "It was 4% from the measured density (root mean square) in 45 oxide glasses and dense films.", "g_per_cm3": 2.93}, "thermal_conductivity": {"method": "Calculated by the harmonic theory of Allen and Feldman, in r²SCAN+rVV10 without spin, by our plane-wave PAW DFT code. That relaxed the cell's atoms again at its volume, to 0.003 eV/Å, and found its force constants by perturbation theory, at 500 eV and Γ. They were interpolated to 4×4×4 wavevectors, with the long-ranged forces of the Born charges. A mode's diffusivity sums its couplings to the others by the heat flux, and we gave that sum's delta function a Gaussian's standard deviation of 1.7 meV, which is four spacings of the lower half of the modes. The modes have Bose–Einstein statistics, and the structure is frozen at every temperature. Anharmonicity, the long free paths of sound waves, any electrons' heat and a film's interfaces are left out.", "known_error": "It usually reads low, and it failed its check on films. For about 55 bulk oxide glasses at room temperature, it gave a median 0.8 of the measured value, and 0.65 to 1.1 for eight in ten. About a quarter of those were measured as diffusivities, which we multiplied by our own heat capacities. For 19 oxide and nitride films the median was 0.8 too, but that range was 0.5 to 1.6, and it predicted the changes between one laboratory's films no better than assuming none. In–Zn and In–Ga–Zn oxides read 0.45 to 0.75, and no oxide of Hf or Zr could be checked. Other temperatures are nearly unchecked, and the cold values can be much lower still, as Si₃N₄'s was at 100 K.", "cautions": ["Some of these results are doubtful; see the notes after them."], "at_300_k_w_per_m_k": 1.25, "along_x_y_and_z_at_300_k_w_per_m_k": [1.3, 1.27, 1.18], "by_temperature_w_per_m_k": {"100 K": 0.469, "150 K": 0.752, "200 K": 0.967, "250 K": 1.13, "300 K": 1.25, "400 K": 1.41, "500 K": 1.51, "600 K": 1.57}, "notes_on_the_results": {"cautions": ["In this cell, halving or doubling the Gaussian changes the value at 100 K by 10%."]}}, "dielectric_response": {"method": "Perturbation theory in r²SCAN+rVV10 by our DFT code, on a shifted 2×2×2 mesh, with the ions' part from the harmonic modes at Γ. One soft mode can dominate that part in a cell.", "known_error": "These weren't themselves checked against measurements. In 356 oxide cells both constants were a median 2% above those of a method in VASP, whose static constant erred by about 25% against measured oxides. That one was 1.6 to 1.8 times too high for five of nine films with much La or Zr, and only 0.4 to 0.6 of the four highest measured constants, those of Nb₂O₅, SrTa₂O₆, LaLuO₃ and a bismuth borate.", "electronic_dielectric_constant": 3.58, "static_dielectric_constant": 8.54, "mean_born_charges_e": {"Mg": 2.13, "N": -2.31, "O": -1.99, "Si": 3.17}}, "run_times": ["r²SCAN+rVV10 relaxation, perturbation theory with a field and Allen–Feldman sums in our DFT code (101 atoms): 416 s on 16 vCPUs (AMD EPYC)."]}